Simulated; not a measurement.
{"formula": "Mn2Ni4Zn3", "space_group": "P-3m1", "property": "orbital make-up of the electronic states", "method": {"name": "r²SCAN, with Löwdin's projections of the states", "program": "our DFT code", "known_error": "In our tests on 61 crystals, our DFT code and VASP agreed within 0.05 eV on a centre and 1 point on a share nine times in ten, but another choice of orbitals often changes a share by 10 to 60% of itself, and typically moves a centre by 0.1 eV, or by 0.3 for an early metal's d and 0.7 for a metal's p."}, "notes": ["Our DFT code projects the states on free atoms' orbitals, made orthogonal by Löwdin's method, and our own script averages over energy, so counts and shares are approximate.", "A shell's centre is the mean energy of the middle 80% of its filled states, over all its element's atoms, and its marks are the means around their 10% and 90% points. Its count includes its share of the bonds, so a formally empty shell has one too.", "In our tests against measurement (in arXiv:1505.05245 and arXiv:2007.11150), r²SCAN put the d states of Zn and Cd 1.6 to 3.2 eV too high.", "Energies are from the Fermi level, and states are counted down to −12 eV, or −17 for Zn 3d. A shell may have gaps between its marks, so its centre is a mean and needn't be a level. Weight in a distant band can pull a mark far out, and the centre too.", "Densities of states are of both spins, and are converged to about 5%, except beside narrow peaks and in dips. Those at the Fermi level are averaged over about 0.1 eV, so beside a steep edge they take in its tail.", "The rest of the states lies in shells that aren't named, such as most elements' outer s, or in no orbital, as between the atoms. Most metals' empty p shells aren't projected on, so their neighbours' counts and shares take in part of that weight.", "The remaining notes are on the crystal's structure and ground state.", "r²SCAN can give a metal moments that are too large, or that the real one lacks, and can choose the wrong order."], "caution": "The crystal's structure or ground state is in some doubt; see the notes after the results.", "values": {"filled_shells": {"Mn 3d": {"electrons_per_atom": 5.7, "centre_eV": -2.84, "lower_mark_eV": -4.6, "upper_mark_eV": -1.2}, "Ni 3d": {"electrons_per_atom": 9.0, "centre_eV": -2.1, "lower_mark_eV": -3.8, "upper_mark_eV": -1.0}, "Zn 3d": {"electrons_per_atom": 10.0, "centre_eV": -7.48, "lower_mark_eV": -8.0, "upper_mark_eV": -6.9}}, "states_at_the_fermi_level_per_eV_per_atom": 0.37, "mean_states_per_eV_per_atom_in_ranges_from_the_fermi_level": {"−1.5 to 0 eV": 0.94, "−0.3 to 0 eV": 0.48, "0 to 0.3 eV": 0.32, "0 to 1.5 eV": 0.45}, "shares_at_the_fermi_level_percent": {"Ni 3d": 51, "Mn 3d": 15, "Zn 3d": 1, "the rest": 34}, "states_at_the_fermi_level_per_eV_per_atom_of_its_element": {"Mn 3d": 0.25, "Ni 3d": 0.42, "Zn 3d": 0.008}}, "structure": {"cell": {"a": 4.066, "c": 7.568}, "sites": [["Mn", "2d", "1/3", "2/3", 0.2182], ["Ni", "2c", 0, 0, 0.3306], ["Ni", "2d", "1/3", "2/3", 0.891], ["Zn", "1a", 0, 0, 0], ["Zn", "2d", "1/3", "2/3", 0.5662]], "relaxed_in": "r²SCAN", "starting_structure": "a calculated one from the Alexandria database"}, "ground_state": {"method": "r²SCAN", "program": "our DFT code", "energy_above_hull_meV_per_atom": 31, "magnetic_order": "ferromagnetic"}, "notes_on_the_results": {"notes": ["Within 1.5 eV of the Fermi level the density of states, per eV and atom and averaged over about 0.1 eV, is highest (2.30) at the lower end of that range. Within 1.5 eV of the Fermi level it is lowest (0.31) at +0.25 eV.", "The remaining notes are on the crystal's structure and ground state.", "The crystal's relaxation moved far from the starting structure.", "The crystal's relaxation began in space group C2/m with 9 atoms in the primitive cell, and ended within 0.03 Å of the higher symmetry of space group P-3m1."]}, "run_times": {"this_property": ["Our DFT code, r²SCAN single point with density of states (9 atoms, 500 k-points, 3,249-point k-mesh for the density of states, spin-polarised): 1.9 min on 16 vCPUs (AMD EPYC)."]}}